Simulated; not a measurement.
{"formula": "CuSe", "space_group": "Cmcm", "property": "optical response and colour of a metal", "method": {"name": "r²SCAN+rVV10", "program": "dft", "known_error": "In our tests on 21 metals, its reflectance near 633 nm missed the measured one by 4 percentage points in the median, but by 19 to 28 in copper, TiN and AuAl₂, and in an earlier test by 38 in VN."}, "notes": ["The spectrum is that of independent particles, without local fields or spin–orbit coupling. The free electrons' damping isn't calculated, but taken as 0.1 eV. The transitions between bands are smeared by 0.1 eV, and their lifetimes, which would smooth peaks and dips, are left out.", "A reflectance is a flat surface's at normal incidence, and the colour is that of its mirror reflection in daylight. They and ε are means over polarisations. The film is free-standing and has that mean ε, and the sunlight is AM1.5G. The sphere is far smaller than the wavelength, and a value for a range is a mean over photon energy. The dip is the lowest clear local minimum from 390 to 750 nm, and its place is only rough.", "r²SCAN+rVV10 puts the filled d bands of Cu too high, so any transitions from them begin too low, in a true metal by some tenths of an eV.", "The lowest plasmon is taken as the first energy at which ε₁ rises through zero with an ε₂ under 2, or under 5 if that zero is sharp. The strongest peak of energy loss can lie far higher. Over 8 eV ε₁ often grazes zero, so the plasmon can be many eV wide, and another zero could have counted. Its energy hasn't been tested against measurement.", "The remaining notes are on the crystal's structure and ground state.", "A crystal with this formula and space group has been made, but this one began from another, predicted structure, and needn't have the same arrangement of atoms."], "caution": "The crystal's structure or ground state is in some doubt; see the notes after the results.", "structure": {"cell": {"a": 3.935, "b": 6.94, "c": 17.211}, "sites": [["Cu", "4c", 0, 0.0323, 0.25], ["Cu", "8f", 0, 0.2791, 0.5515], ["Se", "4c", 0, 0.362, 0.25], ["Se", "8f", 0, 0.3866, 0.0888]], "relaxed_in": "r²SCAN+rVV10", "starting_structure": "a calculated one from the Alexandria database"}, "values": {"unscreened_plasma_energy_of_free_electrons_eV": 3.43, "least_unscreened_plasma_energy_over_polarisations_eV": 3.2, "polarisation_of_plasmon_and_onset": "along a", "lowest_plasmon_eV": 18.16, "interband_onset_eV": null, "reflectance_percent": {"450 nm": 32, "550 nm": 39, "633 nm": 34, "650 nm": 33}, "permittivity_at_633_nm": {"ε1": -2.5, "ε2": 6.3}, "dip_in_reflectance": {"wavelength_nm": 660, "reflectance_percent": 33}, "interband_ε2": {"0.5 eV": 52, "0.75 eV": 33, "1 eV": 22, "1.25 eV": 17, "1.5 eV": 11, "2 eV": 6.0, "3 eV": 3.6, "5 eV": 7.5}, "plasmonic_quality_−ε1/ε2_at_633_nm": 0.39, "colour_CIELAB": {"L*": 67, "a*": -6, "b*": 6, "C*": 8}, "sunlight_absorbed_by_an_opaque_piece_percent": 49, "daylight_through_a_10_nm_film_percent": 53, "width_of_hyperbolic_range_eV": 0.32, "absorption_of_a_small_sphere_in_water_um2_per_um3": {"400 to 700 nm": 20, "700 to 1350 nm": 17}, "mean_interband_ε2_from_800_to_2500_nm": 25}, "ground_state": {"method": "r²SCAN+rVV10", "program": "dft", "energy_above_hull_meV_per_atom": 75, "magnetic_order": "none"}, "notes_on_the_results": {"notes": ["The free electrons' plasma energy is 3.43 eV (3.7 along a, 3.3 along b and 3.2 along c). The plasmon is given for light polarised along a, where the crystal conducts best. That polarisation's ε₁ first rises through zero at 1.76 eV, but with an ε₂ of 2.3 that is too damped to count as a plasmon. With such a loss a zero counts only if its width is under a fifth of its energy, and this one's width is 0.37 eV. The lowest zero that is sharp, or has little loss, is the plasmon at 18.16 eV.", "Up to 8 eV, the mean ε₂ of the transitions between bands has a local peak of 7.6 at 5.1 eV. For light polarised along a, the ε₂ of the transitions between bands is already over 1 at 0.3 eV, the lowest energy that is looked at, so no onset is given. A clear window, in which it stays under 1 just above the plasmon, is looked for only where the plasmon lies under 5 eV.", "At 633 nm, by axis, ε is 2.1 + 2.4i along a, 3.6 + 3.0i along b and −13 + 13i along c. Depending on the polarisation, it reflects 13% along a, 17% along b and 71% along c, a contrast of 58 points.", "Between 0.5 and 5 eV, a small sphere of it in water absorbs with its most prominent peak at 1.49 eV, where its cross-section for each volume is 30 μm² per μm³ and ε is −3.3 + 3.3i for the polarisation that absorbs most. By 5 eV that cross-section has risen further, to 38. The sphere's plasmon needs ε₁ near −3.5 and a small ε₂.", "From 2.84 eV to 3.16 eV the crystal is hyperbolic: ε₁ is negative for one polarisation and positive for another, and in both larger in size than ε₂. The loss matters least at 2.92 eV, where ε is 3.4 + 2.6i along a, 3.2 + 3.0i along b and −6.9 + 6.0i along c. Its lower end is set by the negative ε₁, and just beyond it ε is −7.7 + 8.0i along c. Its upper end is set by the negative ε₁, and just beyond it ε is −4.2 + 4.2i along c.", "The remaining notes are on the crystal's structure and ground state.", "The crystal lies 75 meV per atom above another structure of this formula, one from our own calculations in space group P-3m1.", "Another structure of this formula, one from the Materials Project in space group P6_3/mmc, lies 50 meV per atom below the crystal."]}, "run_times": {"this_property": ["r²SCAN+rVV10 single point with independent-particle optics (12 atoms, 363 k-points, 174 bands, k·p interpolation between the k-points): 77 s on 16 vCPUs (Intel Xeon)."]}}